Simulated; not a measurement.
{"formula": "BaCo4Ge6", "space_group": "I-42m", "property": "magnetic moments under pressure", "method": {"name": "r²SCAN, from cells of slightly less and more volume with the shape and atoms relaxed, at 0 K", "program": "dft", "known_error": "In our tests of r²SCAN on three strongly magnetic metals, the net moment's fall with pressure was within 12% of the measured one in two of them, but three times too small in YFe₂, and in 29 crystals whose d ln m/d ln V was 1 or more, another meta-GGA found no magnetic order in half, and typically differed by a factor of two in the rest."}, "notes": ["The remaining notes are on the crystal's structure and ground state.", "r²SCAN puts the magnetic metals Cr, Fe and Co too low in energy beside many of their compounds, so one that has been made can seem unstable, most of all where that element is among its competing phases."], "caution": "The crystal's structure or ground state is in some doubt; see the notes after the results.", "structure": {"cell": {"a": 6.423, "c": 8.568}, "sites": [["Ba", "2a", 0, 0, 0], ["Co", "8i", 0.1625, 0.1625, 0.4085], ["Ge", "4c", 0, 0.5, 0], ["Ge", "8i", 0.1848, 0.1848, 0.6911]], "relaxed_in": "r²SCAN", "starting_structure": "a calculated one from the Open Quantum Materials Database"}, "values": {"log_moment_slope_with_log_volume": 11.7, "hydrostatic_bulk_modulus_GPa": 118}, "ground_state": {"method": "r²SCAN", "program": "dft", "energy_above_hull_meV_per_atom": 155, "magnetic_order": "ferromagnetic", "kind_of_order_is_decided_in_this_method": false}, "notes_on_the_results": {"notes": ["With 2% less and more volume (steps of 0.02 in ln V), and the shape and atoms relaxed, in the same magnetic order, the pressure changes by +2.49 and −2.25 GPa, which is a bulk modulus of 118 GPa. Each 1% of volume changes a by 0.36% and c by 0.27%.", "The integral of the spin density's size, which is 0.08 μB per atom, changes by −19.68% when squeezed and by +26.99% when stretched, so d ln m/d ln V is 11.67. The net moment changes by −0.106 and +0.144 μB per formula unit.", "The remaining notes are on the crystal's structure and ground state.", "The magnetic order is undecided, since the lowest states are too close to rank with confidence. DFT often gives a metal weak moments that the real one lacks, so this one's may not be real."]}, "run_times": {"this_property": ["r²SCAN relaxation in a fixed cell, 5 runs (11 atoms, 8×8×8 k-mesh, spin-polarised): from 48 s (2 steps) to 77 s (4 steps) on 16 vCPUs (Intel Xeon), summing to 5.4 min."]}}